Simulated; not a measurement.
{"formula": "NbAl3", "space_group": "I4/mmm", "property": "relaxed structure and ground state", "method": {"name": "r²SCAN+D3", "program": "dft", "in_general": "The crystal is relaxed with density functional theory in a plane-wave PAW code, using r²SCAN+D3, with spin. That is r²SCAN, a meta-GGA functional, with the D3(BJ) correction for dispersion forces. DFT starts from a learned potential's guess (PET-MAD or PET-OMat) where that lies near the starting structure, and from the starting structure too where the guess goes far. A few collinear magnetic orders are tried wherever a moment survives, and the relaxation keeps the starting symmetry unless such an order lowers it. All this is at 0 K, for perfectly ordered crystals, without zero-point energy, spin–orbit coupling or a Hubbard U. D3 adds an attraction between pairs of atoms, whose strength goes by their elements and their numbers of neighbours. It is used with Becke–Johnson damping and without its three-body term. D4 has one, but its pair terms differ too, since they depend on charges and have other fitted numbers. In the binding between layers, chains or molecules, that difference outweighed the triples in about half of 38 crystals that we compared. For some elements the pairs' strength can change abruptly with the number of neighbours, which put steps of up to 75 meV per atom in the energies of their measured crystals as we scaled the cells. Such steps turned up with Cr, Mn, Fe, Co, Ni, Ge, Mo, Tc, Ru, Pd, In, Sn, W, Re, Tl and Pb, though seldom with some of them."}, "structure": {"cell": {"a": 3.814, "c": 8.528}, "sites": [["Nb", "2a", 0, 0, 0], ["Al", "2b", 0, 0, 0.5], ["Al", "4d", 0, 0.5, 0.25]], "relaxed_in": "r²SCAN+D3", "starting_structure": "a calculated one from the Materials Project", "before_relaxation": {"space_group": "I4/mmm", "cell": {"a": 3.834, "c": 8.585}, "sites": [["Nb", "2a", 0, 0, 0], ["Al", "2b", 0, 0, 0.5], ["Al", "4d", 0, 0.5, 0.25]]}}, "values": {"volume_Å3_per_atom": 15.51, "density_g_per_cm3": 4.65, "formation_energy_eV_per_atom": -0.485, "band_gap_eV": 0.0, "magnetic_order": "none"}, "notes_on_the_results": {"notes": ["Relaxed NbAl₃: space group I4/mmm, 4 atoms in the primitive cell, 15.51 Å³ per atom, 4.65 g/cm³", "Neighbours: Nb has 12 Al (4 at 2.70 and 8 at 2.86 Å) [cuboctahedron]. Al1 has 4 Nb at 2.70 Å and 8 Al at 2.86 Å [cuboctahedron]. Al2 has 8 Al (4 at 2.70 and 4 at 2.86 Å) and 4 Nb at 2.86 Å [cuboctahedron]. The shortest Nb–Nb distance is 3.81 Å.", "Formation energy: −0.485 eV per atom, from bcc Nb (space group Im-3m) and fcc Al (space group Fm-3m).", "Magnetism: no moments survive from a start with parallel spins.", "Band gap (r²SCAN+D3): none, as the valence and conduction bands overlap, by at least 0.34 eV. The density of states at the Fermi level, averaged over about 0.1 eV, is 0.13 per eV per atom."]}, "run_times": {"this_calculation": ["r²SCAN+D3 single point, 3 runs (4 atoms): from 4 s (512 k-points, light settings) to 6 s (147 k-points, spin-polarised) on 4 vCPUs (AMD EPYC), summing to 15 s.", "r²SCAN+D3 relaxation (4 atoms, 600 k-points, 6 steps): 5 s on 4 vCPUs (AMD EPYC).", "r²SCAN+D3 relaxation (4 atoms, 3,888 k-points, 4 steps): 4 s on 16 vCPUs (AMD EPYC).", "r²SCAN+D3 single point with band energies, 3 runs (4 atoms, 800 k-points): from 4 s (bands at 17 k-points) to 7 s (bands at 301 k-points) on 4 vCPUs (AMD EPYC), summing to 15 s.", "r²SCAN+D3 single point with band energies (4 atoms, 800 k-points, bands at 992 k-points): 6 s on 16 vCPUs (AMD EPYC).", "s-dftd3, D3 dispersion energies at several volumes (4 atoms): 1 s on 4 vCPUs (AMD EPYC).", "Together these used 5.1 vCPU-minutes."]}}